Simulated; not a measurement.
{"series": "Hf0.5Zr0.5O2 with n La on cation sites, n Sc on cation sites and n anion vacancies, in a cell of 32 formula units, stress-free", "what_changes": "the number n", "about": "These values are gathered from the members' own records, and the series may have further members that aren't given here. A pair of members is compared in the methods that have both. The methods disagree on it if two put it in opposite orders, each by more than any stated margin, and it's otherwise too close to tell if one is within that margin. Signs are counted likewise. A percentage is null where the mean size is within the margin. Agreement between methods doesn't show that they're right.", "quantities": [{"quantity": "the monoclinic (P2₁/c) phase's energy over the polar phase's, in meV per formula unit"}, {"quantity": "the tetragonal (P4₂/nmc) phase's energy over the polar phase's, in meV per formula unit"}, {"quantity": "the polar phase's gap, in eV", "methods_and_checks": ["DFT, from structures that the learned potential PET-MAD proposed. Each semilocal functional has its own relaxations, and any other method is a single point on those of r²SCAN+rVV10. The gap counts a defect's level. The nearest checks against measurements follow. The HSE06 gap, against a film of Hf0.5Zr0.5O2: 6% too high on 1 value (mark 10%). This met our marks."], "agreement": {"margin": 0.03, "all methods": {"on_each_pair's_order": {"agree": 3, "disagree": 0}}, "r²SCAN against r²SCAN+rVV10": {"on_each_pair's_order": {"agree": 3, "disagree": 0}, "mean_difference": 0.0233, "mean_absolute_difference_as_percent_of_the_mean_size": 0.6}, "PBEsol against r²SCAN+rVV10": {"on_each_pair's_order": {"agree": 3, "disagree": 0}, "mean_difference": -0.493, "mean_absolute_difference_as_percent_of_the_mean_size": 11.7}, "LDA against r²SCAN+rVV10": {"on_each_pair's_order": {"agree": 3, "disagree": 0}, "mean_difference": -0.493, "mean_absolute_difference_as_percent_of_the_mean_size": 11.7}, "HSE06 against r²SCAN+rVV10": {"on_each_pair's_order": {"agree": 3, "disagree": 0}, "mean_difference": 1.11, "mean_absolute_difference_as_percent_of_the_mean_size": 26.3}}}, {"quantity": "the barrier to uniform reversal by the tetragonal structure, in meV per formula unit"}, {"quantity": "the barrier to uniform reversal across the cation planes, in meV per formula unit"}, {"quantity": "the barrier on the lowest free path found, in meV per formula unit"}, {"quantity": "the polarisation that reverses by the tetragonal structure, in μC/cm²", "methods_and_checks": ["DFT, from structures that the learned potential PET-MAD proposed. Each semilocal functional has its own relaxations, and any other method is a single point on those of r²SCAN+rVV10. The nearest checks against measurements follow, for r²SCAN+rVV10. The polarisation by the tetragonal route, against spontaneous ones inferred from Y-doped HfO2 films: 12% off on 3 values (mark 20%). This met our marks. That polarisation, against √3 times the remanent one of (111) HfO2 films with Ce, Y or Zr: 2.1 times as large on 5 values (mark 20%); the changes are 46% off; 2 of 2 go the right way. This missed our marks. A remanent value counts only the part of a film that is polar and switches."], "agreement": {"margin": 0.3, "all methods": {"on_each_pair's_order": {"agree": 1, "disagree": 0}}, "r²SCAN against r²SCAN+rVV10": {"on_each_pair's_order": {"agree": 1, "disagree": 0}, "mean_difference": -1.75, "mean_absolute_difference_as_percent_of_the_mean_size": 3.4}, "PBEsol against r²SCAN+rVV10": {"on_each_pair's_order": {"agree": 1, "disagree": 0}, "mean_difference": 0.65}, "LDA against r²SCAN+rVV10": {"on_each_pair's_order": {"agree": 1, "disagree": 0}, "mean_difference": 2.65, "mean_absolute_difference_as_percent_of_the_mean_size": 5.2}}}, {"quantity": "the polarisation that reverses across the cation planes, in μC/cm²", "methods_and_checks": ["DFT, from structures that the learned potential PET-MAD proposed. Each semilocal functional has its own relaxations, and any other method is a single point on those of r²SCAN+rVV10. The nearest checks against measurements follow, for r²SCAN+rVV10. The polarisation by the tetragonal route, against spontaneous ones inferred from Y-doped HfO2 films: 12% off on 3 values (mark 20%). This met our marks. That polarisation, against √3 times the remanent one of (111) HfO2 films with Ce, Y or Zr: 2.1 times as large on 5 values (mark 20%); the changes are 46% off; 2 of 2 go the right way. This missed our marks. A remanent value counts only the part of a film that is polar and switches."]}]}